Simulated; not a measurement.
{"formula": "LiTaO3", "space_group": "R3c", "property": "point defect", "of": {"defect": "Zr on Li's site"}, "method": {"name": "HSE06 supercell at one k-point, with the atoms relaxed from where r²SCAN left them after a search in PBEsol, and corrected for its size, with r²SCAN's changes of energy in a larger supercell of 190 atoms", "program": "VASP 6.6.1, with our DFT code for the band gap and the permittivities, and pydefect 0.10.1 for the correction", "known_error": "Twelve levels of V to Ni in five semiconductors, none an oxide or halide, lay 0.2 eV too near the valence band on average and up to 0.75; those tests had no larger supercell, no relaxation in the hybrid and no 4d or 5d guest. This method failed a later check on impurities of many sorts, though it would have passed without the cases in Ge. It missed 11 of 52 measured levels, and we allowed at most a fifth. With each missed one put at a band edge, it was off by 17% of the gap on average, and a guess of mid-gap by 24%. That leaves out 54 more, which it hadn't settled or hadn't been run for. Of the 33 in hosts other than Ge it missed 2, and was off by 9%, against that guess's 24%."}, "notes": ["Charges from +3 to +1 were calculated, in a supercell of 80 atoms whose images lie 10.3 Å apart. There, at one mean-value k-point, away from Γ, VASP relaxed 13 defect structures with PBEsol, and then, with r²SCAN, the best at each charge that the defect held. A relaxation stops, often at its first step in the second functional, once it is predicted to gain under 4 meV more in the first or 8 meV in the second, and that gain is counted. One that runs out of steps may have up to 50 meV left. The size correction (after Kumagai and Oba) uses a static permittivity of 33 to 39 by axis.", "Where Zr has a partly filled d or f shell, its levels are less sure, since its starting structures and spins come from semilocal functionals, and a hybrid too can misplace such a shell.", "Each charge's spin was chosen at a k-point that splits degenerate levels, and in PBEsol unless another came close there, so a higher one may be the true one. Only the nearest neighbours are listed, so longer bonds may be left out.", "In such a compound of Ta, HSE06's gap may be too wide as well as too narrow, and the levels' depths err with it.", "The remaining notes are on the crystal's structure and ground state.", "In a wide-gap oxide of Ti, V, Nb, Ta, Mo or W, the gap in r²SCAN is typically 0 to 15% below the measured edge of absorption, by our tests.", "With spin–orbit coupling a gap in r²SCAN is usually too narrow, so it needn't be nearer the real one than the gap without."], "caution": "Some of these results are doubtful; see the notes after them.", "structure": {"cell": {"a": 5.136, "c": 13.8}, "sites": [["Li", "6a", 0, 0, 0], ["Ta", "6a", 0, 0, 0.2168], ["O", "18b", 0.0471, 0.3437, 0.2856]], "relaxed_in": "r²SCAN", "starting_structure": "a measured one from the Crystallography Open Database"}, "values": {"host_band_gap_eV": 5.41, "stable_charges": [3, 1, 0], "further_charges_may_be_stable": true, "transition_levels": [{"charges": "+3/+1", "above_valence_band_eV": 4.81, "below_conduction_band_eV": 0.6}, {"charges": "+1/0", "above_valence_band_eV": null, "below_conduction_band_eV": null}]}, "ground_state": {"method": "r²SCAN", "program": "our DFT code", "energy_above_hull_meV_per_atom": 0, "magnetic_order": "none"}, "notes_on_the_results": {"notes": ["VASP then relaxed the perfect cell and three of the defect's structures in HSE06, on the same lattice. The perfect cell's atoms moved by up to 0.02 Å, which gained 0.08 eV, and the defect's structures were given the same moves beforehand. The valence-band top is the perfect cell's highest level, moved by r²SCAN's step from its k-point to the true top. The gap of 5.41 eV is HSE06's by our DFT code on r²SCAN's structure, plus the 0.02 eV by which relaxing widened it at the cell's k-point. These values leave out spin–orbit coupling, which narrows the ground state's gap by 0.13 eV.", "With r²SCAN, VASP also relaxed the states that are stable or nearly so in a larger supercell, of 190 atoms whose images lie 13.7 Å apart, and corrected them likewise. That changed their energies by +0.13 eV at +3, +0.07 eV at +2 and −0.05 eV at +1. HSE06 wasn't run in that cell, and its energies at those charges are given the same changes. A still larger cell might move a level by up to as much again, either way.", "As the Fermi level rises through the gap, the defect's charge goes from +3 to +1, then 0. (+3/+1) lies 4.81 eV above the valence-band top and 0.60 eV below the conduction-band bottom. It takes more than one electron at once, but there the charge +2 lies 0.03 eV higher, so near that a negative U isn't shown. (+1/0) isn't settled: at a charge of 0, its electron might trap itself in so polar a crystal, and no distortion that would trap it was calculated. It isn't known whether the defect can turn negative.", "Counting from the valence-band top, the study from r²SCAN's energies, in HSE06's gap of 5.39 eV on r²SCAN's structure, has (+3/+2) at 4.76 eV; (+2/+1) at 4.85 eV; (+1/0) not settled. That study's energy at a charge of +2 isn't plain r²SCAN's, whose self-interaction tends to spread a carrier. The trapped electron's energy is taken from its orbital, as calculated in the same structure without that carrier. Not all of that study's levels are settled.", "At a charge of +3, it has 6 O at 2.04 to 2.19 Å, where Li had 6 O at 2.05 to 2.28 Å. At a charge of +1, it has 6 O at 2.08 to 2.28 Å, where Li had 6 O at 2.05 to 2.28 Å, and lies 0.3 Å off the site.", "The defect's own relaxation in HSE06 gained 0.05 eV at +3, 0.06 eV at +2 and 0.06 eV at +1. With self-interaction taken out, the study in r²SCAN traps an electron 0.62 eV from the conduction-band bottom, at a charge of +2. Methods can differ by half an eV or more on such a carrier, even on one structure.", "The following capture's numbers are only for information, and aren't settled, since one of its two states isn't counted as stable. At a charge of +1 the defect can capture a hole from the valence-band top, which frees 4.78 eV. The atoms then move, by 5.3 amu^½ Å in mass-weighted distance, and give 0.93 eV to phonons, so the emission peaks at 3.85 eV. Of that relaxation, 0.30 eV is the correction for the cell's size, mostly for the ions' polarisation beyond it. The motion and its forces are only those within the cell. By the forces that set off that motion, the phonons' mean energy is 60 meV, and so the Huang–Rhys factor is 16. That makes the band 0.56 eV wide at half its height in the cold, and 0.61 eV at 300 K. The two states' parabolas cross 4.0 eV up, which is the classical barrier to capture without light. Any error in HSE06's gap passes into these energies. This capture is at the level (+2/+1), 4.78 eV above the valence-band top and 0.62 eV below the conduction-band bottom. That isn't among the levels above, since the state at a charge of +2 misses being stable by 0.03 eV where it comes nearest. In that state, with one unpaired electron and 72% of the atoms' spin on six Ta, it has 6 O at 2.03 to 2.19 Å, where Li had 6 O at 2.05 to 2.28 Å.", "The functionals HSE06 and DD-RSH-CAM agree that this defect can turn positive (a donor level), and that it is stable at a charge of +3, +1 and 0. A level counts here however deep it is, and needn't dope the crystal. Further charges may be stable in each. The defect has no settled list of charges in r²SCAN. The one level that can be compared is (+3/+1): HSE06 and DD-RSH-CAM put it 89% and 84% of the way up their gaps, and differ by 5% of the gap. Levels that aren't settled in r²SCAN, HSE06 or DD-RSH-CAM are left out of this comparison, and the functionals may differ more on those. These results aren't independent: each hybrid starts from r²SCAN's structures and spins and tries no other charge, and r²SCAN takes HSE06's band edges.", "The remaining notes are on the crystal's structure and ground state.", "Learned potentials relaxed some other structures of this formula and put them higher, and DFT didn't calculate them, so one may still be lower."]}, "run_times": {"this_property": ["Our DFT code, r²SCAN single point (10 atoms, 108 k-points): 4 s on 4 vCPUs (Intel Xeon 6975P-C).", "Our DFT code, HSE06 single point with band energies (10 atoms, 4×4×4 k-mesh, bands at 3 k-points): 14 s on 16 vCPUs (Intel Xeon).", "Our DFT code, r²SCAN single point with band energies (10 atoms, 6×6×6 k-mesh, bands at 4 k-points): 6 s on 4 vCPUs (AMD EPYC 9R45).", "Our DFT code, r²SCAN DFPT Γ-point phonons, permittivity and Born charges with their ground state (10 atoms, 108 k-points, further k-points of its own for the field's response): 42 s on 4 vCPUs (Intel Xeon Platinum 8259CL).", "pydefect, finite-size charge corrections, 31 runs: 2 to 3 s each on 4 vCPUs (AMD EPYC), summing to 73 s.", "Its runs, timed or not, include those on the perfect crystal, and the semilocal search for the defect's structures."]}}